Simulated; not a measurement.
{"formula": "La3TaO7", "space_group": "P-1", "property": "Seebeck coefficient against doping and temperature", "of": {"carriers": "holes"}, "method": {"name": "Boltzmann equation at a constant relaxation time, on r²SCAN's bands with spin–orbit coupling", "program": "The DFT code and BoltzTraP2 26.3.1", "known_error": "In our only tests with gaps over 1 eV in r²SCAN, on three oxides and TiCoSb, whose gaps reach 2.2 eV, it fell short of all 14 measured coefficients, typically by a third."}, "notes": ["BoltzTraP2 interpolated the bands from 273 k-points that symmetry leaves distinct, and misses further points near the edges by about 1 meV.", "Each mass is that of one parabolic band with as many holes and the same conductivity or Seebeck coefficient.", "The values without an axis are for grains of all orientations side by side. In so low a symmetry the axes are the conductivity's principal ones, which are found anew at each doping and temperature.", "While one sign of carrier conducts, the coefficient depends on how the relaxation time changes with energy, and not on its length. The second set of values has scattering in proportion to the density of states, which in doped crystals missed measurements by more, nearly always falling short, and sometimes had the wrong sign.", "Doping only moves the Fermi level in the static crystal's bands, which is crude at 10²¹ per cm³. Phonon drag and polarons are left out, and whether the crystal can be so doped or so heated isn't calculated.", "The remaining notes are on the crystal's structure and ground state.", "In a wide-gap oxide of Ti, V, Nb, Ta, Mo or W, the gap in r²SCAN is typically 0 to 15% below the measured edge of absorption, by our tests."], "caution": "Some of these results are doubtful; see the notes after them.", "values": {"net_doping_per_cm3": [1e+18, 1e+19, 1e+20, 1e+21], "seebeck_coefficient_microvolt_per_K": {"300 K": [767, 568, 371, 180], "600 K": [827, 628, 430, 232], "900 K": [856, 658, 460, 261]}, "seebeck_coefficient_with_scattering_by_density_of_states_microvolt_per_K": {"300 K": [704, 506, 310, 140], "600 K": [812, 614, 416, 226], "900 K": [852, 654, 455, 259]}, "seebeck_coefficient_by_axis_microvolt_per_K": {"best conducting": {"300 K": [751, 552, 354, 158], "600 K": [806, 608, 410, 212], "900 K": [841, 643, 444, 248]}, "second": {"300 K": [764, 566, 369, 186], "600 K": [832, 634, 435, 237], "900 K": [857, 659, 460, 259]}, "third": {"300 K": [817, 619, 421, 226], "600 K": [855, 656, 458, 257], "900 K": [877, 679, 481, 281]}}, "conductivity_over_relaxation_time_1e18_per_ohm_m_s": {"300 K": [0.0038, 0.038, 0.37, 3.3], "600 K": [0.0025, 0.025, 0.25, 2.4], "900 K": [0.002, 0.02, 0.2, 1.9]}, "conductivity_over_relaxation_time_by_axis_1e18_per_ohm_m_s": {"best conducting": {"300 K": [0.0055, 0.055, 0.54, 4.7], "600 K": [0.0031, 0.031, 0.31, 2.8], "900 K": [0.0023, 0.023, 0.23, 2.1]}, "second": {"300 K": [0.0039, 0.039, 0.38, 3.3], "600 K": [0.0027, 0.027, 0.26, 2.5], "900 K": [0.0021, 0.021, 0.21, 2.0]}, "third": {"300 K": [0.0019, 0.019, 0.19, 1.9], "600 K": [0.0018, 0.018, 0.18, 1.7], "900 K": [0.0016, 0.016, 0.16, 1.5]}}, "fermi_level_below_the_valence_band_top_eV": {"300 K": [-0.17, -0.11, -0.05, 0.01], "600 K": [-0.4, -0.28, -0.16, -0.04], "900 K": [-0.64, -0.47, -0.29, -0.1]}, "conductivity_mass_in_electron_masses": {"300 K": [7.5, 7.5, 7.6, 8.5], "600 K": [11, 11, 11, 12], "900 K": [14, 14, 14, 15]}, "seebeck_mass_in_electron_masses": {"300 K": [8.3, 8.3, 8.3, 8.1], "600 K": [6.6, 6.6, 6.6, 6.3], "900 K": [5.5, 5.5, 5.5, 5.3]}, "highest_power_factor_over_relaxation_time_1e10_W_per_m_K2_s": {"300 K": 11, "600 K": 13, "900 K": 13}, "doping_at_that_power_factor_per_cm3": {"300 K": 1e+21, "600 K": 1e+21, "900 K": 1e+21}, "seebeck_coefficient_at_that_power_factor_microvolt_per_K": {"300 K": 180, "600 K": 232, "900 K": 261}, "gap_of_these_bands_eV": 4.07}, "structure": {"cell": {"a": 6.676, "b": 6.736, "c": 7.867, "alpha": 73.07, "beta": 89.94, "gamma": 83.23}, "sites": [["La", "2i", 0.2541, 0.4673, 0.3861], ["La", "2i", 0.2564, 0.4738, 0.8802], ["La", "2i", 0.4563, 0.9923, 0.2507], ["Ta", "1a", 0, 0, 0], ["Ta", "1b", 0, 0, 0.5], ["O", "2i", 0.0602, 0.9839, 0.2545], ["O", "2i", 0.0785, 0.6875, 0.0667], ["O", "2i", 0.079, 0.6864, 0.5893], ["O", "2i", 0.2804, 0.0662, 0.9556], ["O", "2i", 0.2797, 0.068, 0.5109], ["O", "2i", 0.4377, 0.3534, 0.1622], ["O", "2i", 0.4496, 0.3666, 0.6586]], "relaxed_in": "r²SCAN", "starting_structure": "a guess, made by putting other elements into another crystal's structure, and relaxing or resizing it with learned potentials"}, "ground_state": {"method": "r²SCAN", "program": "dft", "energy_above_hull_meV_per_atom": 9, "magnetic_order": "none"}, "notes_on_the_results": {"notes": ["The holes are so heavy that they may hop rather than move in bands, which the calculation assumes.", "The bands have a gap of 4.07 eV, against a gap of 4.11 eV without spin–orbit coupling. r²SCAN puts empty f bands too low and filled ones too high, so these results would be unreliable if the narrow f bands of La lay near a band edge, which this calculation doesn't tell.", "Within 0.3 eV of their top, the valence bands have maxima at a point near k = (0.25, 0.02, 0.02) (2 valleys), at Γ (one valley, 0.03 eV lower), at a point near k = (0.5, 0.27, −0.06) (2 valleys, 0.15 eV lower), at the zone-boundary point k = (0.5, 0.5, 0) (one valley, 0.22 eV lower) and further off at other points. Here k is in the reciprocal axes of the conventional cell. Valleys with a barrier of under 15 meV between them count as one.", "The highest power factor is sought among the dopings of 10¹⁷ to 10²¹ per cm³ that give the coefficient the carriers' own sign, and leave the Fermi level within 0.5 eV of the gap. At 300, 600 and 900 K it is still rising at one of those limits.", "The remaining notes are on the crystal's structure and ground state.", "The crystal lies 9 meV per atom above another structure of this formula, one from the Materials Project in space group Cmcm."]}, "run_times": {"this_property": ["r²SCAN+SOC single point with band energies, 3 runs (22 atoms, 36 k-points): from 50 s (bands at 61 k-points) to 1.9 min (bands at 118 k-points) on 16 vCPUs (AMD EPYC), summing to 4.4 min.", "BoltzTraP2, band interpolation and Boltzmann transport (22 atoms, 25 bands, 273 irreducible k-points): 6 s on 4 vCPUs (AMD EPYC).", "BoltzTraP2, band interpolation and search for valleys (22 atoms, 25 bands, 273 irreducible k-points): 2 s on 4 vCPUs (AMD EPYC).", "Together these used 71 vCPU-minutes."]}}